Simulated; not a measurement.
{"material": "TaN on InAlAs₂(110)", "family": "semiconductors under one contact", "design": {"semiconductor": "InAlAs2", "face": "(110)", "contact": "TaN"}, "name": "TaN on InAlAs₂(110)", "semiconductor": "InAlAs2", "semiconductor_face": "(110)", "contact": "TaN", "contact_structure": "rock salt", "contact_space_group": "Fm-3m", "spin": "none, so any magnetic order is left out", "terminating_element": null, "segregated_element": null, "method": "Periodic cells of alternating semiconductor and contact, each with two interfaces and its own orientation of the contact, which takes the strain. The learned potential PET-MAD chose each cell's endings and arrangement. Our DFT code then relaxed all but the semiconductor's middle in r²SCAN (PAW, 480 eV). A barrier joins r²SCAN's Fermi level to the bulk's HSE06 band edges through the electrostatic potential in that middle, with spin–orbit coupling in the valence edge. It and the interface energy are means of the cell's two interfaces. The interface energy is against the bulk semiconductor and a bulk supercell of the strained contact that is free to distort, at the chemical potentials given, which are in the middle of any range that is left free, and against the pure element for any added atoms. That supercell has the area in which the cell was searched, and is at least 8 Å thick. The interface energy with no reservoir has each cell at the potentials that favour it least, of those that the two crystals allow with the difference between the two mixed elements held as given. A relaxation has settled once its forces are under 0.12 eV/Å and the next step promises under 0.03 eV, or once they are under 0.35 eV/Å and two steps have gained under 0.03 eV.", "check_against_measurements": {"summary": "The calculated electron barriers were compared with 84 published values, for cleanly laid metals and a few silicides on 16 semiconductors, and their difference between two semiconductors under one contact was 0.42 eV off (root mean square), or 0.38 eV without two partly finished cases. Diamond, SiC, GaN and ZnO were then set aside, as their barriers had been 0.6 to 1.2 eV off in separate checks of changing the contact, and on the other eleven it was 0.30 eV off, against 0.58 eV for predicting none, with barriers that were 0.16 eV too low on average, and nearly 0.4 eV on ZnS, ZnTe and CdTe. The difference between two contacts on one III–V crystal was worse than predicting none, and so was that between two nitrides or other such compounds on Si or Ge. On Ge, counting a later comparison, six of the seven contacts that were calculated under 0.35 eV measure 0.49 to 0.60. The ordered alloys, InAs, GaSb, AlSb, AlP, BP, BAs, BeTe, CdSe, the polar faces of CdS, compound contacts on any of these but Si and Ge, hole barriers, interface energies and the effect of changing the face are unchecked.", "properties": {"electron barrier": {"bar": "missed, with an error in a change of 0.42 eV, against a bar of 0.40 and 1.50 for predicting no change, once two partly finished cases are counted", "least_change_taken_as_resolved": "0.45 eV"}}, "failed": {"a barrier's change between two contacts on one III–V crystal": "an error in a change of 0.22 eV, against a bar of 0.40 and 0.17 for predicting no change", "a barrier's change between two nitrides or other such compounds on Si or Ge": "an error in a change of 0.36 eV, against a bar of 0.40 and 0.26 for predicting no change"}}, "notes": ["arsenic's chemical potential is against its layers as r²SCAN relaxed them, which lie much further apart than in grey arsenic", "every interface is clean and at 0 K; the search lets the outer 3 to 4 Å of each crystal mix, which for a reactive metal can take up most or all of the contact, as that may be only 11 Å thick", "the search is short and can miss the lowest arrangement, and the barriers have no image lowering or band bending", "the k-mesh is shifted to leave out the zone's centre, so states at a band's very edge aren't sampled; a negative barrier means that the Fermi level lies in the band, and its size is rough", "VASP supplied the band edges' small steps from the k-mesh to the true extrema, and the spin–orbit shift", "the two mixed elements' chemical potentials differ as the energies of formation of InAs and AlAs do, or as nearly as the contact allows", "InAlAs₂ is an ordered crystal, which stands for the alloy with equal parts"], "electron_barrier_eV": 0.81, "hole_barrier_eV": 0.55, "hse06_band_gap_eV": 1.36, "interface_energy_J_per_m2": 0.7, "interface_energy_with_no_reservoir_J_per_m2": 1.46, "values_are": "means over the cells", "cells_without_a_result": 0, "barrier_standard_error_eV": 0.12, "barrier_standard_error_is": "from these cells' scatter", "chemical_potentials_against_the_elements_eV": {"In": -0.37, "Al": -0.85, "As": -0.37, "Ta": -0.96, "N": -0.96}, "cells": [{"contact_face": "(111)", "contact_strains_percent": [2.9, -5.1], "area_angstrom2": 98.1, "formula": "Al27As50In24N70Ta60", "electron_barrier_eV": 0.58, "hole_barrier_eV": 0.78, "interface_energy_J_per_m2": 1.05, "rough_electron_barriers_at_the_semiconductors_upper_and_lower_faces_from_the_field_in_its_middle_eV": [0.19, 0.98], "k_mesh": [4, 2, 1], "largest_force_eV_per_angstrom": 0.144, "relaxation_settled": true, "thickest_mixed_layer_angstrom": 0.0, "contact_atoms": 130, "contact_atoms_over_3.6_angstrom_from_the_semiconductors": 86, "structure_from_the_learned_potential": {"lattice_angstrom": [[0.0, 5.901, 0.0], [-16.622, 0.0, 0.0], [-3.893, 0.798, 40.663]], "species": ["N", "N", "N", "N", "N", "N", "N", "N", "N", "N", "N", "N", "Ta", "Ta", "Ta", "Ta", "Ta", "Ta", "Ta", "Ta", "Ta", "Ta", "Ta", "N", "N", "N", "N", "N", "N", "N", "N", "N", "N", "N", "Ta", "Al", "As", "Al", "Al", "As", "Al", "As", "In", "As", "As", "In", "As", "As", "In", "In", "Al", "Al", "Al", "Al", "As", "As", "As", "As", "As", "As", "As", "As", "In", "In", "In", "In", "Al", "As", "Al", "As", "Al", "As", "Al", "As", "As", "As", "As", "As", "In", "In", "In", "In", "Al", "As", "Al", "As", "Al", "As", "Al", "As", "As", "As", "As", "As", "In", "In", "In", "In", "Al", "As", "Al", "As", "Al", "As", "Al", "As", "As", "As", "As", "In", "As", "In", "In", "In", "Al", "As", "As", "Al", "Al", "Al", "As", "As", "As", "In", "In", "In", "As", "As", "In", "As", "As", "As", "Al", "As", "Al", "Al", "Ta", "N", "N", "N", "N", "N", "N", "N", "N", "N", "N", "N", "Ta", "Ta", "Ta", "Ta", "Ta", "Ta", "Ta", "Ta", "Ta", "Ta", "Ta", "N", "N", "N", "N", "N", "N", "N", "N", "N", "N", "N", "N", "Ta", "Ta", "Ta", "Ta", "Ta", "Ta", "Ta", "Ta", "Ta", "Ta", "Ta", "Ta", "N", "N", "N", "N", "N", "N", "N", "N", "N", "N", "N", "N", "Ta", "Ta", "Ta", "Ta", "Ta", "Ta", "Ta", "Ta", "Ta", "Ta", "Ta", "Ta", "N", "N", "N", "N", "N", "N", "N", "N", "N", "N", "N", "N", "Ta", "Ta", "Ta", "Ta", "Ta", "Ta", "Ta", "Ta", "Ta", "Ta", "Ta", "Ta"], "cartesian_positions_angstrom": [[-12.504, 2.253, -15.53], [-15.238, 3.717, -15.385], [-1.227, 2.323, -15.443], [-12.444, 5.144, -15.434], [-9.43, 0.729, -15.417], [-1.123, 5.184, -15.416], [-9.443, 3.745, -15.412], [-4.258, 0.84, -15.38], [-15.264, 0.761, -15.415], [-4.117, 3.694, -15.275], [-6.748, 5.218, -15.427], [-6.822, 2.206, -15.26], [-11.432, 0.808, -14.334], [-3.095, 5.275, -14.262], [-11.417, 3.63, -14.198], [-14.286, 5.152, -14.213], [-0.441, 0.847, -14.051], [-8.758, 2.251, -14.029], [-3.095, 2.235, -14.028], [-0.561, 3.732, -13.89], [-8.904, 5.167, -13.905], [-5.829, 0.776, -13.848], [-5.99, 3.709, -13.954], [-13.163, 0.69, -13.114], [-4.982, 2.277, -12.991], [-16.012, 2.3, -13.047], [-7.743, 3.735, -13.063], [-16.022, 5.216, -12.986], [-4.911, 5.166, -12.915], [-10.64, 5.187, -12.975], [-7.725, 0.713, -12.927], [-10.502, 2.169, -12.951], [-2.317, 3.857, -12.853], [-13.154, 3.888, -12.821], [-14.168, 2.219, -12.474], [-12.242, 5.38, -11.862], [-2.14, 0.932, -11.805], [-3.546, 4.76, -11.634], [-16.455, 5.88, -11.29], [-10.511, 1.49, -11.148], [-8.083, 0.787, -11.057], [-14.469, 1.019, -10.35], [-6.516, 2.621, -9.705], [-8.148, 4.76, -9.414], [-4.286, 4.138, -9.429], [-2.128, 2.608, -9.496], [-12.446, 4.714, -9.386], [-0.212, 4.457, -9.311], [-10.296, 3.266, -9.25], [-14.572, 3.23, -9.025], [-4.227, 5.768, -7.364], [-0.05, 5.868, -7.264], [-8.227, 5.934, -7.257], [-12.42, 6.0, -7.264], [-6.184, 1.38, -7.323], [-2.138, 1.227, -7.285], [-10.317, 1.42, -7.318], [-14.574, 1.344, -7.163], [-12.467, 4.554, -5.194], [-8.311, 4.554, -5.194], [-4.156, 4.554, -5.194], [0.0, 4.554, -5.194], [-14.545, 2.951, -5.194], [-10.389, 2.951, -5.194], [-6.233, 2.951, -5.194], [-2.078, 2.951, -5.194], [-12.467, 0.0, -3.117], [-14.545, 1.348, -3.117], [-8.311, 0.0, -3.117], [-10.389, 1.348, -3.117], [-4.156, 0.0, -3.117], [-6.233, 1.348, -3.117], [0.0, 0.0, -3.117], [-2.078, 1.348, -3.117], [-12.467, 4.554, -1.039], [-8.311, 4.554, -1.039], [-4.156, 4.554, -1.039], [0.0, 4.554, -1.039], [-14.545, 2.951, -1.039], [-10.389, 2.951, -1.039], [-6.233, 2.951, -1.039], [-2.078, 2.951, -1.039], [-12.467, 0.0, 1.039], [-14.545, 1.348, 1.039], [-8.311, 0.0, 1.039], [-10.389, 1.348, 1.039], [-4.156, 0.0, 1.039], [-6.233, 1.348, 1.039], [0.0, 0.0, 1.039], [-2.078, 1.348, 1.039], [-12.467, 4.554, 3.117], [-8.311, 4.554, 3.117], [-4.156, 4.554, 3.117], [0.0, 4.554, 3.117], [-14.545, 2.951, 3.117], [-10.389, 2.951, 3.117], [-6.233, 2.951, 3.117], [-2.078, 2.951, 3.117], [-12.467, 0.0, 5.194], [-14.545, 1.348, 5.194], [-8.311, 0.0, 5.194], [-10.389, 1.348, 5.194], [-4.156, 0.0, 5.194], [-6.233, 1.348, 5.194], [0.0, 0.0, 5.194], [-2.078, 1.348, 5.194], [-4.163, 4.466, 7.146], [-16.559, 4.581, 7.304], [-12.458, 4.548, 7.32], [-1.995, 3.01, 7.182], [-8.381, 4.591, 7.351], [-6.336, 2.994, 7.212], [-14.522, 2.915, 7.308], [-10.402, 2.892, 7.34], [-4.131, 5.966, 9.024], [-2.045, 1.374, 9.214], [-6.246, 1.324, 9.237], [-0.031, 5.874, 9.412], [-12.466, 5.876, 9.421], [-8.325, 5.899, 9.488], [-14.567, 1.32, 9.449], [-10.404, 1.369, 9.535], [-4.119, 4.707, 11.1], [-6.088, 2.892, 11.31], [-2.244, 2.836, 11.376], [-14.629, 3.015, 11.452], [-12.552, 4.602, 11.555], [-0.174, 4.486, 11.54], [-10.403, 3.069, 11.628], [-8.159, 4.463, 11.655], [-4.144, 0.992, 12.305], [-10.205, 1.101, 13.32], [-12.605, 0.389, 13.401], [-14.911, 1.518, 13.686], [-16.508, 5.513, 13.768], [-8.096, 4.556, 14.123], [-3.413, 6.005, 14.542], [-1.409, 5.97, 14.88], [-4.393, 4.445, 15.058], [-9.979, 1.526, 15.162], [-9.752, 4.488, 15.115], [-15.588, 4.511, 15.081], [-7.221, 3.111, 15.105], [-7.212, 5.909, 15.132], [-12.64, 5.891, 15.233], [-12.652, 3.043, 15.254], [-1.668, 2.999, 15.288], [-4.389, 1.5, 15.325], [-14.51, 2.991, 15.965], [-11.494, 4.436, 16.043], [-6.009, 4.512, 16.211], [-6.313, 1.561, 16.071], [-14.525, 6.005, 16.117], [-11.756, 1.553, 16.349], [-3.401, 3.027, 16.334], [-0.754, 1.534, 16.285], [-8.997, 2.932, 16.386], [-0.743, 4.477, 16.336], [-8.983, 6.032, 16.427], [-13.702, 4.495, 17.558], [-5.42, 2.972, 17.527], [-13.753, 1.581, 17.499], [-16.279, 3.004, 17.413], [-10.913, 5.881, 17.572], [-2.547, 4.544, 17.551], [-2.444, 1.573, 17.623], [-16.223, 5.986, 17.533], [-10.874, 3.096, 17.628], [-7.929, 4.476, 17.534], [-5.408, 5.989, 17.666], [-7.839, 1.562, 17.63], [-1.457, 5.924, 18.728], [-1.412, 3.09, 18.788], [-4.332, 1.622, 18.784], [-7.174, 5.912, 18.933], [-4.338, 4.443, 18.7], [-7.14, 3.098, 18.964], [-9.801, 1.513, 18.717], [-12.7, 6.06, 18.808], [-9.768, 4.549, 18.79], [-12.71, 2.937, 18.783], [-15.504, 1.628, 18.877], [-15.517, 4.443, 18.841], [-0.722, 4.546, 20.28], [-0.809, 1.538, 20.17], [-3.337, 5.958, 19.968], [-5.988, 4.554, 20.178], [-3.246, 3.072, 20.056], [-6.1, 1.52, 20.061], [-9.074, 6.023, 20.252], [-11.669, 4.509, 20.027], [-9.121, 3.02, 20.154], [-11.579, 1.586, 20.059], [-14.469, 5.955, 19.992], [-14.362, 3.087, 20.174], [-2.599, 1.544, 21.47], [-2.561, 4.548, 21.493], [-5.079, 2.972, 21.338], [-7.903, 1.641, 21.312], [-5.058, 6.068, 21.416], [-7.911, 4.476, 21.29], [-10.864, 3.037, 21.525], [-13.44, 1.477, 21.343], [-10.895, 6.03, 21.494], [-13.422, 4.637, 21.408], [-16.232, 2.985, 21.277], [-16.191, 6.062, 21.289], [-1.375, 6.016, 22.576], [-1.405, 3.016, 22.603], [-4.435, 1.612, 22.892], [-6.99, 6.023, 22.594], [-4.479, 4.498, 22.772], [-7.028, 3.058, 22.752], [-9.66, 1.56, 22.655], [-12.664, 6.007, 22.905], [-9.721, 4.568, 22.553], [-12.774, 3.053, 22.712], [-15.334, 1.57, 22.72], [-15.377, 4.512, 22.659], [-3.25, 3.095, 23.962], [-3.264, 5.975, 23.861], [-6.22, 4.598, 24.1], [-9.003, 3.137, 24.027], [-6.218, 1.558, 24.146], [-8.81, 5.939, 23.993], [-11.514, 4.446, 23.943], [-14.447, 3.052, 24.096], [-11.544, 1.646, 23.937], [-14.477, 5.964, 24.108], [-0.741, 4.538, 24.025], [-0.736, 1.531, 24.07]]}, "structure_relaxed_in_r2scan": {"lattice_angstrom": [[0.0, 5.901, 0.0], [-16.622, 0.0, 0.0], [-4.114, 0.81, 40.677]], "species": ["N", "N", "N", "N", "N", "N", "N", "N", "N", "N", "N", "N", "Ta", "Ta", "Ta", "Ta", "Ta", "Ta", "Ta", "Ta", "Ta", "Ta", "Ta", "N", "N", "N", "N", "N", "N", "N", "N", "N", "N", "N", "Ta", "Al", "As", "Al", "Al", "As", "Al", "As", "In", "As", "As", "In", "As", "As", "In", "In", "Al", "Al", "Al", "Al", "As", "As", "As", "As", "As", "As", "As", "As", "In", "In", "In", "In", "Al", "As", "Al", "As", "Al", "As", "Al", "As", "As", "As", "As", "As", "In", "In", "In", "In", "Al", "As", "Al", "As", "Al", "As", "Al", "As", "As", "As", "As", "As", "In", "In", "In", "In", "Al", "As", "Al", "As", "Al", "As", "Al", "As", "As", "As", "As", "In", "As", "In", "In", "In", "Al", "As", "As", "Al", "Al", "Al", "As", "As", "As", "In", "In", "In", "As", "As", "In", "As", "As", "As", "Al", "As", "Al", "Al", "Ta", "N", "N", "N", "N", "N", "N", "N", "N", "N", "N", "N", "Ta", "Ta", "Ta", "Ta", "Ta", "Ta", "Ta", "Ta", "Ta", "Ta", "Ta", "N", "N", "N", "N", "N", "N", "N", "N", "N", "N", "N", "N", "Ta", "Ta", "Ta", "Ta", "Ta", "Ta", "Ta", "Ta", "Ta", "Ta", "Ta", "Ta", "N", "N", "N", "N", "N", "N", "N", "N", "N", "N", "N", "N", "Ta", "Ta", "Ta", "Ta", "Ta", "Ta", "Ta", "Ta", "Ta", "Ta", "Ta", "Ta", "N", "N", "N", "N", "N", "N", "N", "N", "N", "N", "N", "N", "Ta", "Ta", "Ta", "Ta", "Ta", "Ta", "Ta", "Ta", "Ta", "Ta", "Ta", "Ta"], "cartesian_positions_angstrom": [[-12.505, 2.201, -15.409], [-15.174, 3.716, -15.475], [-1.121, 2.265, -15.498], [-12.496, 5.103, -15.478], [-9.33, 0.706, -15.418], [-1.091, 5.157, -15.414], [-9.381, 3.694, -15.456], [-4.271, 0.787, -15.299], [-15.216, 0.697, -15.436], [-4.241, 3.665, -15.324], [-6.774, 5.162, -15.249], [-6.804, 2.185, -15.221], [-11.426, 0.727, -14.384], [-3.108, 5.181, -14.326], [-11.394, 3.61, -14.267], [-14.321, 5.137, -14.273], [-0.517, 0.843, -14.056], [-8.826, 2.229, -14.039], [-3.107, 2.201, -13.99], [-0.609, 3.71, -13.905], [-8.928, 5.123, -13.917], [-5.9, 0.723, -13.812], [-6.021, 3.66, -13.856], [-13.164, 0.617, -13.16], [-4.942, 2.218, -12.973], [-16.029, 2.273, -13.128], [-7.772, 3.679, -13.025], [-16.033, 5.185, -13.014], [-4.887, 5.14, -12.914], [-10.673, 5.133, -12.981], [-7.766, 0.688, -12.912], [-10.524, 2.11, -12.98], [-2.31, 3.915, -12.831], [-13.171, 3.859, -12.874], [-14.17, 2.186, -12.598], [-12.28, 5.336, -11.868], [-2.11, 0.998, -11.711], [-3.522, 4.852, -11.605], [-16.454, 5.845, -11.299], [-10.558, 1.447, -11.149], [-8.121, 0.79, -11.032], [-14.509, 1.116, -10.437], [-6.533, 2.618, -9.707], [-8.169, 4.756, -9.405], [-4.293, 4.166, -9.42], [-2.118, 2.646, -9.488], [-12.478, 4.712, -9.392], [-0.191, 4.463, -9.298], [-10.329, 3.269, -9.28], [-14.565, 3.219, -8.97], [-4.222, 5.776, -7.368], [-0.068, 5.885, -7.268], [-8.233, 5.94, -7.261], [-12.414, 6.006, -7.274], [-6.188, 1.385, -7.308], [-2.148, 1.258, -7.275], [-10.32, 1.431, -7.32], [-14.576, 1.324, -7.144], [-12.467, 4.554, -5.194], [-8.311, 4.554, -5.194], [-4.156, 4.554, -5.194], [0.0, 4.554, -5.194], [-14.545, 2.951, -5.194], [-10.389, 2.951, -5.194], [-6.233, 2.951, -5.194], [-2.078, 2.951, -5.194], [-12.467, 0.0, -3.117], [-14.545, 1.348, -3.117], [-8.311, 0.0, -3.117], [-10.389, 1.348, -3.117], [-4.156, 0.0, -3.117], [-6.233, 1.348, -3.117], [0.0, 0.0, -3.117], [-2.078, 1.348, -3.117], [-12.467, 4.554, -1.039], [-8.311, 4.554, -1.039], [-4.156, 4.554, -1.039], [0.0, 4.554, -1.039], [-14.545, 2.951, -1.039], [-10.389, 2.951, -1.039], [-6.233, 2.951, -1.039], [-2.078, 2.951, -1.039], [-12.467, 0.0, 1.039], [-14.545, 1.348, 1.039], [-8.311, 0.0, 1.039], [-10.389, 1.348, 1.039], [-4.156, 0.0, 1.039], [-6.233, 1.348, 1.039], [0.0, 0.0, 1.039], [-2.078, 1.348, 1.039], [-12.467, 4.554, 3.117], [-8.311, 4.554, 3.117], [-4.156, 4.554, 3.117], [0.0, 4.554, 3.117], [-14.545, 2.951, 3.117], [-10.389, 2.951, 3.117], [-6.233, 2.951, 3.117], [-2.078, 2.951, 3.117], [-12.467, 0.0, 5.194], [-14.545, 1.348, 5.194], [-8.311, 0.0, 5.194], [-10.389, 1.348, 5.194], [-4.156, 0.0, 5.194], [-6.233, 1.348, 5.194], [0.0, 0.0, 5.194], [-2.078, 1.348, 5.194], [-4.161, 4.465, 7.153], [-16.564, 4.574, 7.286], [-12.45, 4.553, 7.318], [-2.002, 2.997, 7.199], [-8.379, 4.59, 7.354], [-6.327, 2.989, 7.222], [-14.517, 2.92, 7.303], [-10.396, 2.884, 7.35], [-4.119, 5.921, 9.075], [-2.048, 1.366, 9.223], [-6.239, 1.304, 9.228], [-0.021, 5.882, 9.379], [-12.458, 5.885, 9.426], [-8.323, 5.897, 9.5], [-14.554, 1.33, 9.423], [-10.394, 1.383, 9.555], [-4.139, 4.681, 11.184], [-6.139, 2.872, 11.303], [-2.223, 2.804, 11.418], [-14.613, 3.015, 11.445], [-12.552, 4.637, 11.556], [-0.165, 4.486, 11.484], [-10.418, 3.085, 11.68], [-8.171, 4.488, 11.677], [-4.187, 0.958, 12.308], [-10.2, 1.104, 13.342], [-12.622, 0.476, 13.373], [-14.932, 1.527, 13.631], [-16.509, 5.536, 13.707], [-8.123, 4.599, 14.158], [-3.403, 6.04, 14.548], [-1.409, 5.945, 14.789], [-4.396, 4.486, 15.03], [-10.009, 1.537, 15.205], [-9.776, 4.487, 15.079], [-15.65, 4.505, 15.018], [-7.271, 3.154, 15.143], [-7.275, 5.927, 15.205], [-12.675, 5.898, 15.181], [-12.689, 3.001, 15.218], [-1.721, 2.961, 15.104], [-4.485, 1.508, 15.256], [-14.528, 2.976, 15.907], [-11.525, 4.425, 15.913], [-5.974, 4.53, 16.198], [-6.338, 1.61, 16.064], [-14.54, 5.992, 16.059], [-11.793, 1.537, 16.406], [-3.525, 3.012, 16.312], [-0.855, 1.546, 16.246], [-9.054, 2.948, 16.453], [-0.832, 4.373, 16.202], [-9.073, 6.026, 16.514], [-13.809, 4.482, 17.532], [-5.537, 3.007, 17.511], [-13.854, 1.54, 17.483], [-16.344, 2.979, 17.31], [-11.075, 5.822, 17.492], [-2.478, 4.526, 17.5], [-2.478, 1.508, 17.525], [-16.386, 5.922, 17.36], [-11.002, 3.134, 17.531], [-8.04, 4.481, 17.658], [-5.453, 5.986, 17.594], [-7.873, 1.542, 17.6], [-1.466, 5.963, 18.794], [-1.434, 3.022, 18.786], [-4.343, 1.592, 18.613], [-7.224, 5.954, 18.994], [-4.3, 4.446, 18.584], [-7.261, 3.028, 19.032], [-9.964, 1.53, 18.73], [-12.768, 6.011, 18.848], [-10.008, 4.542, 18.79], [-12.781, 2.917, 18.782], [-15.715, 1.527, 18.729], [-15.643, 4.447, 18.696], [-0.902, 4.508, 20.247], [-0.867, 1.536, 20.262], [-3.389, 5.973, 19.97], [-5.977, 4.482, 20.013], [-3.374, 3.022, 19.996], [-5.995, 1.554, 20.01], [-9.211, 5.98, 20.204], [-11.805, 4.466, 20.133], [-9.205, 3.016, 20.167], [-11.668, 1.575, 20.124], [-14.618, 5.964, 19.909], [-14.533, 3.002, 20.02], [-2.727, 1.54, 21.464], [-2.735, 4.499, 21.481], [-5.128, 3.01, 21.41], [-7.96, 1.543, 21.262], [-5.172, 5.987, 21.416], [-7.968, 4.494, 21.254], [-10.952, 3.016, 21.605], [-13.572, 1.458, 21.3], [-11.011, 5.972, 21.558], [-13.67, 4.607, 21.378], [-16.297, 3.046, 21.235], [-16.292, 5.928, 21.272], [-1.553, 5.953, 22.587], [-1.499, 3.014, 22.43], [-4.715, 1.571, 22.927], [-7.167, 5.972, 22.672], [-4.679, 4.477, 22.88], [-7.252, 3.033, 22.736], [-9.755, 1.542, 22.535], [-12.836, 5.97, 22.857], [-9.753, 4.517, 22.547], [-12.852, 3.022, 22.714], [-15.517, 1.533, 22.675], [-15.519, 4.472, 22.736], [-3.377, 3.026, 23.918], [-3.476, 5.979, 23.793], [-6.426, 4.517, 24.18], [-9.239, 3.032, 24.021], [-6.452, 1.543, 24.147], [-9.221, 5.984, 24.011], [-11.651, 4.478, 23.983], [-14.626, 2.989, 24.11], [-11.654, 1.546, 23.983], [-14.621, 5.976, 24.149], [-0.847, 4.378, 23.972], [-0.878, 1.616, 23.972]]}}, {"contact_face": "(100)", "contact_strains_percent": [0.3, -5.1], "area_angstrom2": 73.6, "formula": "Al18As39In21N48Ta45", "electron_barrier_eV": 0.73, "hole_barrier_eV": 0.63, "interface_energy_J_per_m2": 0.85, "rough_electron_barriers_at_the_semiconductors_upper_and_lower_faces_from_the_field_in_its_middle_eV": [0.57, 0.88], "k_mesh": [4, 2, 1], "largest_force_eV_per_angstrom": 0.141, "relaxation_settled": true, "thickest_mixed_layer_angstrom": 0.0, "contact_atoms": 93, "contact_atoms_over_3.6_angstrom_from_the_semiconductors": 64, "structure_from_the_learned_potential": {"lattice_angstrom": [[0.0, 5.901, 0.0], [-12.467, 0.0, 0.0], [2.046, 1.398, 41.627]], "species": ["N", "N", "N", "N", "N", "N", "N", "Ta", "Ta", "Ta", "Ta", "Ta", "Ta", "Ta", "Ta", "N", "Ta", "Ta", "Ta", "N", "N", "N", "N", "N", "N", "Ta", "Ta", "N", "N", "Ta", "Ta", "In", "As", "As", "As", "In", "In", "As", "Al", "Al", "Al", "As", "As", "As", "As", "As", "In", "In", "In", "Al", "Al", "Al", "As", "As", "As", "As", "As", "As", "In", "In", "In", "Al", "As", "Al", "As", "Al", "As", "As", "As", "As", "In", "In", "In", "Al", "As", "Al", "As", "Al", "As", "As", "As", "As", "In", "In", "In", "Al", "As", "Al", "As", "Al", "As", "As", "As", "As", "In", "In", "In", "Al", "As", "As", "Al", "Al", "As", "As", "In", "In", "As", "As", "In", "Ta", "Ta", "N", "N", "Ta", "Ta", "N", "N", "N", "N", "N", "N", "Ta", "Ta", "Ta", "Ta", "Ta", "Ta", "Ta", "Ta", "Ta", "Ta", "N", "N", "N", "N", "N", "N", "N", "N", "N", "N", "N", "N", "N", "N", "N", "N", "Ta", "Ta", "Ta", "Ta", "Ta", "Ta", "Ta", "Ta", "N", "N", "N", "N", "N", "N", "N", "N", "Ta", "Ta", "Ta", "Ta", "Ta", "Ta", "Ta", "Ta"], "cartesian_positions_angstrom": [[-2.059, 2.161, -18.608], [-5.124, 2.19, -18.622], [-11.461, 2.191, -18.63], [-5.276, 5.104, -18.59], [-11.311, 5.103, -18.601], [-8.294, 5.126, -18.598], [-2.058, 5.142, -18.623], [-9.747, 3.536, -18.474], [-6.845, 3.536, -18.472], [-0.517, 3.714, -18.37], [-3.601, 3.716, -18.367], [-9.76, 0.8, -18.425], [-0.485, 0.641, -18.338], [-6.833, 0.803, -18.419], [-3.632, 0.64, -18.336], [-8.298, 2.182, -17.665], [-2.06, 2.121, -16.365], [-5.329, 2.153, -16.379], [-11.287, 2.151, -16.39], [-0.499, 3.578, -16.269], [-3.639, 3.574, -16.278], [-9.885, 3.717, -16.308], [-6.72, 3.722, -16.305], [-0.5, 0.764, -16.145], [-3.64, 0.772, -16.149], [-4.915, 5.121, -16.162], [-11.687, 5.119, -16.145], [-6.751, 0.665, -16.151], [-9.855, 0.665, -16.157], [-8.302, 5.166, -16.143], [-8.305, 2.244, -15.612], [-2.076, 3.18, -13.615], [-12.271, 4.683, -13.562], [-4.34, 4.683, -13.567], [-8.299, 4.577, -13.578], [-6.216, 2.806, -13.461], [-10.384, 2.812, -13.46], [-2.072, 1.398, -11.564], [-12.441, 5.944, -11.463], [-4.17, 5.94, -11.465], [-8.307, 5.854, -11.384], [-10.349, 1.331, -11.334], [-6.261, 1.328, -11.335], [-0.024, 4.565, -9.382], [-4.123, 4.563, -9.382], [-8.305, 4.533, -9.31], [-2.074, 2.915, -9.411], [-6.208, 2.974, -9.302], [-10.406, 2.978, -9.302], [-0.016, 5.889, -7.283], [-4.136, 5.887, -7.285], [-8.309, 5.916, -7.261], [-2.076, 1.356, -7.289], [-6.216, 1.335, -7.256], [-10.4, 1.336, -7.259], [-8.311, 4.554, -5.194], [-4.156, 4.554, -5.194], [0.0, 4.554, -5.194], [-10.389, 2.951, -5.194], [-6.233, 2.951, -5.194], [-2.078, 2.951, -5.194], [-8.311, 0.0, -3.117], [-10.389, 1.348, -3.117], [-4.156, 0.0, -3.117], [-6.233, 1.348, -3.117], [0.0, 0.0, -3.117], [-2.078, 1.348, -3.117], [-8.311, 4.554, -1.039], [-4.156, 4.554, -1.039], [0.0, 4.554, -1.039], [-10.389, 2.951, -1.039], [-6.233, 2.951, -1.039], [-2.078, 2.951, -1.039], [-8.311, 0.0, 1.039], [-10.389, 1.348, 1.039], [-4.156, 0.0, 1.039], [-6.233, 1.348, 1.039], [0.0, 0.0, 1.039], [-2.078, 1.348, 1.039], [-8.311, 4.554, 3.117], [-4.156, 4.554, 3.117], [0.0, 4.554, 3.117], [-10.389, 2.951, 3.117], [-6.233, 2.951, 3.117], [-2.078, 2.951, 3.117], [-8.311, 0.0, 5.194], [-10.389, 1.348, 5.194], [-4.156, 0.0, 5.194], [-6.233, 1.348, 5.194], [0.0, 0.0, 5.194], [-2.078, 1.348, 5.194], [-12.466, 4.483, 7.157], [-4.248, 4.573, 7.315], [-8.224, 4.571, 7.312], [-2.163, 3.027, 7.194], [-10.308, 3.022, 7.198], [-6.236, 2.825, 7.434], [-0.007, 5.968, 9.062], [-2.115, 1.312, 9.156], [-10.362, 1.306, 9.161], [-8.32, 5.816, 9.467], [-4.154, 5.821, 9.468], [-6.238, 1.293, 9.712], [-0.01, 4.742, 11.152], [-1.918, 2.535, 11.398], [-10.568, 2.539, 11.398], [-8.649, 4.502, 11.516], [-3.823, 4.512, 11.517], [-6.274, 2.291, 12.402], [-10.961, 4.976, 13.245], [-1.52, 4.982, 13.247], [-0.007, 0.471, 13.994], [-6.246, 0.525, 13.995], [-8.076, 5.021, 14.088], [-4.413, 5.018, 14.085], [-2.948, 0.54, 14.044], [-9.539, 0.539, 14.043], [-6.242, 3.684, 14.098], [-0.008, 3.682, 14.132], [-2.91, 3.611, 14.169], [-9.569, 3.605, 14.167], [-1.576, 2.039, 14.217], [-10.911, 2.039, 14.218], [-6.244, 0.694, 15.92], [-6.251, 3.525, 16.022], [-3.143, 0.572, 16.187], [-0.013, 0.662, 16.216], [-9.361, 0.569, 16.194], [-0.019, 3.502, 16.235], [-3.158, 3.624, 16.224], [-9.335, 3.628, 16.222], [-7.812, 2.093, 16.436], [-4.681, 2.098, 16.44], [-7.694, 5.073, 16.427], [-4.8, 5.067, 16.426], [-10.86, 2.109, 16.489], [-1.638, 2.097, 16.493], [-1.542, 5.039, 16.523], [-10.956, 5.028, 16.519], [-3.173, 3.604, 18.47], [-0.037, 3.555, 18.486], [-9.292, 3.604, 18.465], [-6.254, 3.557, 18.583], [-3.131, 0.595, 18.433], [0.009, 0.638, 18.451], [-9.398, 0.599, 18.438], [-6.238, 0.665, 18.46], [-1.567, 5.05, 18.734], [-10.929, 5.01, 18.729], [-7.767, 5.109, 18.716], [-4.73, 5.092, 18.721], [-1.601, 2.092, 18.757], [-10.894, 2.134, 18.754], [-7.83, 2.05, 18.71], [-4.664, 2.063, 18.719], [-1.625, 2.091, 21.05], [-10.872, 2.088, 21.046], [-7.882, 2.086, 20.982], [-4.611, 2.086, 20.991], [-1.506, 5.049, 21.03], [-10.991, 5.052, 21.025], [-7.759, 5.057, 20.939], [-4.734, 5.056, 20.943], [-0.016, 3.514, 20.737], [-9.378, 3.623, 20.724], [-6.248, 3.515, 20.894], [-3.117, 3.623, 20.727], [-0.016, 0.674, 20.724], [-9.374, 0.566, 20.729], [-6.245, 0.686, 20.723], [-3.122, 0.567, 20.734]]}, "structure_relaxed_in_r2scan": {"lattice_angstrom": [[0.0, 5.901, 0.0], [-12.467, 0.0, 0.0], [2.07, 1.481, 41.662]], "species": ["N", "N", "N", "N", "N", "N", "N", "Ta", "Ta", "Ta", "Ta", "Ta", "Ta", "Ta", "Ta", "N", "Ta", "Ta", "Ta", "N", "N", "N", "N", "N", "N", "Ta", "Ta", "N", "N", "Ta", "Ta", "In", "As", "As", "As", "In", "In", "As", "Al", "Al", "Al", "As", "As", "As", "As", "As", "In", "In", "In", "Al", "Al", "Al", "As", "As", "As", "As", "As", "As", "In", "In", "In", "Al", "As", "Al", "As", "Al", "As", "As", "As", "As", "In", "In", "In", "Al", "As", "Al", "As", "Al", "As", "As", "As", "As", "In", "In", "In", "Al", "As", "Al", "As", "Al", "As", "As", "As", "As", "In", "In", "In", "Al", "As", "As", "Al", "Al", "As", "As", "In", "In", "As", "As", "In", "Ta", "Ta", "N", "N", "Ta", "Ta", "N", "N", "N", "N", "N", "N", "Ta", "Ta", "Ta", "Ta", "Ta", "Ta", "Ta", "Ta", "Ta", "Ta", "N", "N", "N", "N", "N", "N", "N", "N", "N", "N", "N", "N", "N", "N", "N", "N", "Ta", "Ta", "Ta", "Ta", "Ta", "Ta", "Ta", "Ta", "N", "N", "N", "N", "N", "N", "N", "N", "Ta", "Ta", "Ta", "Ta", "Ta", "Ta", "Ta", "Ta"], "cartesian_positions_angstrom": [[-2.077, 2.207, -18.443], [-5.136, 2.223, -18.589], [-11.477, 2.219, -18.601], [-5.253, 5.106, -18.621], [-11.359, 5.104, -18.632], [-8.315, 5.144, -18.572], [-2.076, 5.171, -18.615], [-9.75, 3.555, -18.492], [-6.866, 3.558, -18.516], [-0.545, 3.744, -18.32], [-3.601, 3.748, -18.293], [-9.777, 0.806, -18.354], [-0.492, 0.67, -18.256], [-6.842, 0.806, -18.383], [-3.657, 0.672, -18.231], [-8.304, 2.216, -17.664], [-2.074, 2.045, -16.257], [-5.418, 2.128, -16.285], [-11.199, 2.126, -16.28], [-0.454, 3.572, -16.31], [-3.695, 3.572, -16.284], [-9.914, 3.727, -16.349], [-6.7, 3.73, -16.363], [-0.516, 0.813, -16.009], [-3.632, 0.817, -15.985], [-4.912, 5.177, -16.101], [-11.703, 5.174, -16.119], [-6.784, 0.655, -16.071], [-9.83, 0.655, -16.054], [-8.306, 5.17, -16.177], [-8.305, 2.276, -15.613], [-2.078, 3.211, -13.581], [-12.315, 4.722, -13.522], [-4.308, 4.716, -13.509], [-8.309, 4.412, -13.599], [-6.084, 2.786, -13.473], [-10.539, 2.791, -13.474], [-2.077, 1.432, -11.532], [-12.456, 5.973, -11.424], [-4.165, 5.973, -11.417], [-8.31, 5.811, -11.454], [-10.34, 1.315, -11.351], [-6.281, 1.315, -11.347], [-0.014, 4.565, -9.369], [-4.141, 4.565, -9.365], [-8.311, 4.55, -9.334], [-2.077, 2.943, -9.389], [-6.232, 2.973, -9.324], [-10.39, 2.972, -9.327], [-0.009, 5.897, -7.281], [-4.146, 5.897, -7.28], [-8.311, 5.92, -7.269], [-2.077, 1.358, -7.285], [-6.224, 1.349, -7.264], [-10.398, 1.35, -7.264], [-8.311, 4.554, -5.194], [-4.156, 4.554, -5.194], [0.0, 4.554, -5.194], [-10.389, 2.951, -5.194], [-6.233, 2.951, -5.194], [-2.078, 2.951, -5.194], [-8.311, 0.0, -3.117], [-10.389, 1.348, -3.117], [-4.156, 0.0, -3.117], [-6.233, 1.348, -3.117], [0.0, 0.0, -3.117], [-2.078, 1.348, -3.117], [-8.311, 4.554, -1.039], [-4.156, 4.554, -1.039], [0.0, 4.554, -1.039], [-10.389, 2.951, -1.039], [-6.233, 2.951, -1.039], [-2.078, 2.951, -1.039], [-8.311, 0.0, 1.039], [-10.389, 1.348, 1.039], [-4.156, 0.0, 1.039], [-6.233, 1.348, 1.039], [0.0, 0.0, 1.039], [-2.078, 1.348, 1.039], [-8.311, 4.554, 3.117], [-4.156, 4.554, 3.117], [0.0, 4.554, 3.117], [-10.389, 2.951, 3.117], [-6.233, 2.951, 3.117], [-2.078, 2.951, 3.117], [-8.311, 0.0, 5.194], [-10.389, 1.348, 5.194], [-4.156, 0.0, 5.194], [-6.233, 1.348, 5.194], [0.0, 0.0, 5.194], [-2.078, 1.348, 5.194], [-12.467, 4.482, 7.16], [-4.24, 4.567, 7.313], [-8.226, 4.566, 7.312], [-2.157, 3.014, 7.205], [-10.309, 3.016, 7.203], [-6.233, 2.827, 7.432], [0.001, 5.964, 9.074], [-2.114, 1.3, 9.162], [-10.352, 1.3, 9.157], [-8.303, 5.816, 9.468], [-4.161, 5.815, 9.471], [-6.232, 1.315, 9.701], [0.0, 4.644, 11.113], [-1.922, 2.522, 11.406], [-10.54, 2.521, 11.401], [-8.637, 4.497, 11.533], [-3.827, 4.496, 11.538], [-6.234, 2.31, 12.36], [-10.956, 5.07, 13.2], [-1.509, 5.074, 13.204], [0.004, 0.544, 13.907], [-6.228, 0.637, 13.954], [-8.024, 5.066, 14.092], [-4.438, 5.06, 14.097], [-2.911, 0.561, 14.075], [-9.548, 0.564, 14.061], [-6.23, 3.773, 14.058], [0.002, 3.784, 14.108], [-2.788, 3.752, 14.209], [-9.674, 3.751, 14.2], [-1.563, 2.056, 14.2], [-10.895, 2.049, 14.195], [-6.234, 0.74, 15.898], [-6.23, 3.643, 16.006], [-3.121, 0.708, 16.187], [-0.001, 0.752, 16.15], [-9.337, 0.708, 16.18], [-0.002, 3.62, 16.199], [-3.171, 3.68, 16.194], [-9.292, 3.687, 16.183], [-7.746, 2.188, 16.481], [-4.719, 2.183, 16.48], [-7.695, 5.155, 16.417], [-4.766, 5.16, 16.416], [-10.895, 2.207, 16.549], [-1.568, 2.208, 16.569], [-1.566, 5.122, 16.545], [-10.896, 5.122, 16.536], [-3.17, 3.68, 18.506], [0.0, 3.672, 18.482], [-9.285, 3.68, 18.485], [-6.231, 3.669, 18.678], [-3.125, 0.709, 18.451], [0.001, 0.728, 18.438], [-9.317, 0.712, 18.434], [-6.244, 0.725, 18.426], [-1.53, 5.146, 18.767], [-10.924, 5.146, 18.76], [-7.732, 5.186, 18.766], [-4.733, 5.198, 18.772], [-1.534, 2.196, 18.788], [-10.922, 2.199, 18.788], [-7.749, 2.161, 18.746], [-4.714, 2.143, 18.757], [-1.517, 2.201, 21.201], [-10.962, 2.198, 21.141], [-7.834, 2.185, 21.052], [-4.657, 2.184, 21.018], [-1.52, 5.141, 21.119], [-10.965, 5.145, 21.077], [-7.811, 5.139, 20.949], [-4.672, 5.139, 20.925], [-0.041, 3.658, 20.741], [-9.394, 3.655, 20.762], [-6.273, 3.635, 21.046], [-3.032, 3.654, 20.776], [-0.045, 0.726, 20.768], [-9.364, 0.733, 20.757], [-6.279, 0.736, 20.727], [-3.05, 0.739, 20.775]]}}, {"contact_face": "(111)", "contact_strains_percent": [6.7, -0.2], "area_angstrom2": 98.1, "formula": "Al24As52In28N66Ta55", "electron_barrier_eV": 1.15, "hole_barrier_eV": 0.21, "interface_energy_J_per_m2": 0.77, "k_mesh": [4, 2, 1], "largest_force_eV_per_angstrom": 0.196, "relaxation_settled": true, "thickest_mixed_layer_angstrom": 0.0, "contact_atoms": 121, "contact_atoms_over_3.6_angstrom_from_the_semiconductors": 116, "structure_from_the_learned_potential": {"lattice_angstrom": [[8.311, 0.0, 0.0], [0.0, 11.803, 0.0], [3.663, 2.976, 44.115]], "species": ["N", "N", "N", "N", "N", "N", "N", "N", "N", "N", "N", "Ta", "Ta", "Ta", "Ta", "Ta", "Ta", "Ta", "Ta", "Ta", "Ta", "Ta", "N", "N", "N", "N", "N", "N", "N", "N", "N", "N", "N", "As", "As", "As", "As", "In", "In", "In", "In", "Al", "Al", "Al", "Al", "As", "As", "As", "As", "As", "As", "As", "As", "In", "In", "In", "In", "Al", "Al", "Al", "Al", "As", "As", "As", "As", "As", "As", "As", "As", "In", "In", "In", "In", "Al", "As", "Al", "As", "Al", "As", "Al", "As", "As", "As", "As", "As", "In", "In", "In", "In", "Al", "As", "Al", "As", "Al", "As", "Al", "As", "As", "As", "As", "As", "In", "In", "In", "In", "Al", "As", "Al", "As", "Al", "As", "Al", "As", "As", "As", "As", "As", "In", "In", "In", "In", "Al", "Al", "Al", "Al", "As", "As", "As", "As", "In", "In", "In", "In", "As", "As", "As", "As", "N", "N", "N", "N", "N", "N", "N", "N", "N", "N", "N", "Ta", "Ta", "Ta", "Ta", "Ta", "Ta", "Ta", "Ta", "Ta", "Ta", "Ta", "N", "N", "N", "N", "N", "N", "N", "N", "N", "N", "N", "Ta", "Ta", "Ta", "Ta", "Ta", "Ta", "Ta", "Ta", "Ta", "Ta", "Ta", "N", "N", "N", "N", "N", "N", "N", "N", "N", "N", "N", "Ta", "Ta", "Ta", "Ta", "Ta", "Ta", "Ta", "Ta", "Ta", "Ta", "Ta", "N", "N", "N", "N", "N", "N", "N", "N", "N", "N", "N", "Ta", "Ta", "Ta", "Ta", "Ta", "Ta", "Ta", "Ta", "Ta", "Ta", "Ta"], "cartesian_positions_angstrom": [[8.374, 2.296, -19.375], [5.91, 4.588, -19.454], [0.708, 5.605, -19.44], [2.924, 3.476, -19.475], [6.759, 7.597, -19.376], [5.324, 1.219, -19.318], [4.447, 9.914, -19.457], [3.794, 6.685, -19.301], [1.585, 8.787, -19.304], [7.444, 11.042, -19.404], [2.172, 0.195, -19.425], [6.806, 3.056, -18.094], [3.815, 2.042, -18.019], [2.314, 7.421, -17.887], [5.331, 8.465, -17.994], [1.539, 4.165, -17.962], [6.084, 11.68, -17.857], [7.592, 6.308, -17.901], [0.791, 0.959, -17.891], [3.051, 10.592, -17.954], [0.037, 9.526, -17.988], [4.58, 5.242, -17.864], [7.937, 4.378, -17.233], [2.66, 5.469, -17.135], [1.158, 10.852, -17.156], [4.918, 3.341, -17.165], [4.161, 0.115, -17.158], [6.434, 9.766, -17.138], [3.446, 8.737, -17.101], [5.72, 6.554, -17.089], [0.411, 7.617, -17.102], [7.231, 1.194, -17.094], [1.925, 2.293, -17.134], [4.174, 4.752, -13.705], [4.161, 10.644, -13.687], [8.312, 10.65, -13.697], [0.017, 4.772, -13.688], [6.252, 3.379, -13.048], [2.088, 3.377, -13.056], [6.236, 9.267, -13.043], [2.076, 9.275, -13.044], [4.168, 5.888, -11.513], [4.164, 11.789, -11.51], [8.317, 11.789, -11.512], [0.016, 5.888, -11.493], [6.242, 1.34, -11.441], [2.085, 1.34, -11.445], [6.247, 7.234, -11.432], [2.091, 7.239, -11.434], [4.161, 4.57, -9.377], [0.008, 10.475, -9.375], [4.164, 10.478, -9.372], [0.006, 4.568, -9.367], [6.237, 2.95, -9.327], [2.083, 2.949, -9.329], [6.239, 8.855, -9.326], [2.086, 8.856, -9.326], [4.158, 5.89, -7.286], [0.004, 11.792, -7.283], [4.159, 11.794, -7.282], [0.003, 5.891, -7.281], [6.237, 1.338, -7.265], [2.082, 7.24, -7.266], [2.081, 1.338, -7.266], [6.236, 7.24, -7.266], [8.311, 10.455, -5.194], [8.311, 4.554, -5.194], [4.156, 10.455, -5.194], [4.156, 4.554, -5.194], [6.233, 8.852, -5.194], [6.233, 2.951, -5.194], [2.078, 8.852, -5.194], [2.078, 2.951, -5.194], [8.311, 0.0, -3.117], [6.233, 7.249, -3.117], [8.311, 5.901, -3.117], [6.233, 1.348, -3.117], [4.156, 0.0, -3.117], [2.078, 7.249, -3.117], [4.156, 5.901, -3.117], [2.078, 1.348, -3.117], [8.311, 10.455, -1.039], [8.311, 4.554, -1.039], [4.156, 10.455, -1.039], [4.156, 4.554, -1.039], [6.233, 8.852, -1.039], [6.233, 2.951, -1.039], [2.078, 8.852, -1.039], [2.078, 2.951, -1.039], [8.311, 0.0, 1.039], [6.233, 7.249, 1.039], [8.311, 5.901, 1.039], [6.233, 1.348, 1.039], [4.156, 0.0, 1.039], [2.078, 7.249, 1.039], [4.156, 5.901, 1.039], [2.078, 1.348, 1.039], [8.311, 10.455, 3.117], [8.311, 4.554, 3.117], [4.156, 10.455, 3.117], [4.156, 4.554, 3.117], [6.233, 8.852, 3.117], [6.233, 2.951, 3.117], [2.078, 8.852, 3.117], [2.078, 2.951, 3.117], [8.311, 0.0, 5.194], [6.233, 7.249, 5.194], [8.311, 5.901, 5.194], [6.233, 1.348, 5.194], [4.156, 0.0, 5.194], [2.078, 7.249, 5.194], [4.156, 5.901, 5.194], [2.078, 1.348, 5.194], [-0.002, 10.484, 7.286], [-0.004, 4.583, 7.29], [4.154, 10.489, 7.295], [4.15, 4.582, 7.29], [2.073, 2.962, 7.252], [6.226, 2.963, 7.253], [6.229, 8.866, 7.25], [2.076, 8.867, 7.251], [8.296, 11.801, 9.417], [4.143, 11.803, 9.433], [4.149, 5.895, 9.426], [-0.007, 5.897, 9.424], [6.222, 1.351, 9.365], [2.064, 1.348, 9.364], [6.225, 7.245, 9.356], [2.071, 7.246, 9.358], [6.21, 9.292, 10.943], [2.058, 9.288, 10.952], [6.22, 3.399, 10.958], [2.061, 3.397, 10.954], [8.291, 10.661, 11.595], [4.141, 4.768, 11.62], [4.136, 10.66, 11.623], [8.298, 4.774, 11.62], [7.767, 7.783, 15.113], [2.447, 8.849, 15.08], [6.25, 1.322, 15.135], [0.962, 2.401, 15.109], [7.019, 4.546, 15.15], [4.025, 3.493, 15.151], [3.248, 0.26, 15.16], [4.734, 6.671, 15.107], [5.511, 9.938, 15.135], [1.749, 5.628, 15.143], [8.532, 11.006, 15.214], [3.59, 10.152, 15.863], [5.136, 4.819, 15.94], [8.147, 5.874, 15.985], [0.577, 9.092, 15.912], [7.386, 2.642, 15.903], [2.101, 3.721, 15.874], [4.353, 1.553, 15.99], [6.626, 11.242, 15.966], [2.844, 6.938, 15.989], [5.857, 7.984, 15.91], [1.347, 0.522, 16.064], [4.364, 8.726, 17.297], [6.016, 3.42, 17.444], [6.594, 6.595, 17.317], [0.738, 4.332, 17.398], [3.745, 5.508, 17.466], [1.435, 7.817, 17.398], [2.259, 10.814, 17.448], [7.471, 9.806, 17.445], [2.938, 2.434, 17.365], [5.241, 0.157, 17.478], [8.112, 1.28, 17.365], [4.945, 7.046, 18.618], [1.822, 5.934, 18.509], [7.291, 4.963, 18.551], [5.601, 10.011, 18.608], [2.742, 9.054, 18.7], [7.95, 7.878, 18.6], [6.495, 1.613, 18.698], [3.359, 0.612, 18.564], [0.402, 11.358, 18.584], [4.219, 3.64, 18.719], [1.189, 2.5, 18.632], [5.437, 5.137, 19.756], [2.374, 4.15, 19.765], [7.762, 3.181, 19.801], [6.27, 8.454, 19.887], [3.123, 7.069, 19.863], [8.52, 6.132, 19.96], [6.88, 11.439, 19.828], [3.947, 10.647, 19.844], [0.842, 9.519, 19.733], [4.692, 1.759, 19.92], [1.651, 0.676, 19.949], [4.321, 8.657, 20.917], [1.361, 7.72, 20.98], [6.629, 6.566, 20.892], [5.238, 0.047, 21.222], [2.18, 10.685, 21.151], [7.522, 9.739, 21.202], [5.903, 3.311, 21.046], [2.824, 2.251, 20.917], [8.106, 1.226, 20.926], [3.732, 5.326, 21.163], [0.728, 4.351, 21.202], [4.956, 6.929, 22.28], [1.886, 5.918, 22.197], [7.149, 4.831, 22.168], [5.571, 9.958, 22.235], [2.698, 8.875, 22.398], [7.905, 7.755, 22.29], [6.453, 1.526, 22.363], [3.341, 0.475, 22.172], [0.398, 11.316, 22.257], [4.095, 3.392, 22.349], [1.133, 2.425, 22.335], [3.884, 10.509, 23.516], [0.798, 9.343, 23.418], [6.236, 8.386, 23.497], [4.593, 1.617, 23.565], [1.698, 0.634, 23.594], [6.897, 11.374, 23.491], [5.367, 4.968, 23.417], [2.343, 4.055, 23.468], [7.66, 3.024, 23.453], [3.132, 7.033, 23.532], [8.454, 5.96, 23.547]]}, "structure_relaxed_in_r2scan": {"lattice_angstrom": [[8.311, 0.0, 0.0], [0.0, 11.803, 0.0], [3.909, 3.373, 43.662]], "species": ["N", "N", "N", "N", "N", "N", "N", "N", "N", "N", "N", "Ta", "Ta", "Ta", "Ta", "Ta", "Ta", "Ta", "Ta", "Ta", "Ta", "Ta", "N", "N", "N", "N", "N", "N", "N", "N", "N", "N", "N", "As", "As", "As", "As", "In", "In", "In", "In", "Al", "Al", "Al", "Al", "As", "As", "As", "As", "As", "As", "As", "As", "In", "In", "In", "In", "Al", "Al", "Al", "Al", "As", "As", "As", "As", "As", "As", "As", "As", "In", "In", "In", "In", "Al", "As", "Al", "As", "Al", "As", "Al", "As", "As", "As", "As", "As", "In", "In", "In", "In", "Al", "As", "Al", "As", "Al", "As", "Al", "As", "As", "As", "As", "As", "In", "In", "In", "In", "Al", "As", "Al", "As", "Al", "As", "Al", "As", "As", "As", "As", "As", "In", "In", "In", "In", "Al", "Al", "Al", "Al", "As", "As", "As", "As", "In", "In", "In", "In", "As", "As", "As", "As", "N", "N", "N", "N", "N", "N", "N", "N", "N", "N", "N", "Ta", "Ta", "Ta", "Ta", "Ta", "Ta", "Ta", "Ta", "Ta", "Ta", "Ta", "N", "N", "N", "N", "N", "N", "N", "N", "N", "N", "N", "Ta", "Ta", "Ta", "Ta", "Ta", "Ta", "Ta", "Ta", "Ta", "Ta", "Ta", "N", "N", "N", "N", "N", "N", "N", "N", "N", "N", "N", "Ta", "Ta", "Ta", "Ta", "Ta", "Ta", "Ta", "Ta", "Ta", "Ta", "Ta", "N", "N", "N", "N", "N", "N", "N", "N", "N", "N", "N", "Ta", "Ta", "Ta", "Ta", "Ta", "Ta", "Ta", "Ta", "Ta", "Ta", "Ta"], "cartesian_positions_angstrom": [[8.058, 2.183, -19.261], [5.684, 4.34, -19.245], [0.49, 5.432, -19.231], [2.655, 3.349, -19.269], [6.605, 7.566, -19.17], [5.261, 1.146, -19.063], [4.345, 9.689, -19.23], [3.539, 6.443, -19.154], [1.609, 8.649, -19.041], [7.333, 11.004, -19.098], [2.003, 0.053, -19.243], [6.568, 2.884, -17.878], [3.56, 1.823, -17.885], [2.139, 7.238, -17.61], [5.215, 8.325, -17.736], [1.332, 3.943, -17.774], [5.878, 11.495, -17.59], [7.428, 6.198, -17.747], [0.528, 0.66, -17.705], [2.772, 10.335, -17.74], [-0.24, 9.202, -17.987], [4.405, 5.017, -17.682], [7.71, 4.204, -17.087], [2.466, 5.252, -16.972], [0.987, 10.674, -16.978], [4.676, 3.116, -16.979], [3.932, -0.088, -17.037], [6.23, 9.646, -16.841], [3.323, 8.542, -16.85], [5.514, 6.358, -16.946], [0.305, 7.378, -16.836], [7.02, 1.056, -16.871], [1.65, 2.053, -17.003], [4.17, 4.729, -13.692], [4.169, 10.656, -13.668], [8.32, 10.663, -13.676], [0.017, 4.74, -13.687], [6.252, 3.338, -13.08], [2.09, 3.334, -13.082], [6.249, 9.259, -13.08], [2.085, 9.264, -13.078], [4.168, 5.874, -11.506], [4.165, 11.775, -11.481], [8.319, 11.77, -11.48], [0.016, 5.868, -11.494], [6.244, 1.334, -11.436], [2.086, 1.332, -11.436], [6.248, 7.232, -11.458], [2.09, 7.238, -11.456], [4.162, 4.571, -9.369], [0.007, 10.461, -9.356], [4.164, 10.463, -9.357], [0.008, 4.568, -9.361], [6.239, 2.957, -9.342], [2.086, 2.955, -9.342], [6.241, 8.845, -9.35], [2.087, 8.849, -9.347], [4.16, 5.896, -7.28], [0.004, 11.797, -7.277], [4.16, 11.797, -7.277], [0.004, 5.897, -7.278], [6.238, 1.348, -7.273], [2.082, 7.248, -7.274], [2.082, 1.347, -7.273], [6.237, 7.248, -7.274], [8.311, 10.455, -5.194], [8.311, 4.554, -5.194], [4.156, 10.455, -5.194], [4.156, 4.554, -5.194], [6.233, 8.852, -5.194], [6.233, 2.951, -5.194], [2.078, 8.852, -5.194], [2.078, 2.951, -5.194], [8.311, 0.0, -3.117], [6.233, 7.249, -3.117], [8.311, 5.901, -3.117], [6.233, 1.348, -3.117], [4.156, 0.0, -3.117], [2.078, 7.249, -3.117], [4.156, 5.901, -3.117], [2.078, 1.348, -3.117], [8.311, 10.455, -1.039], [8.311, 4.554, -1.039], [4.156, 10.455, -1.039], [4.156, 4.554, -1.039], [6.233, 8.852, -1.039], [6.233, 2.951, -1.039], [2.078, 8.852, -1.039], [2.078, 2.951, -1.039], [8.311, 0.0, 1.039], [6.233, 7.249, 1.039], [8.311, 5.901, 1.039], [6.233, 1.348, 1.039], [4.156, 0.0, 1.039], [2.078, 7.249, 1.039], [4.156, 5.901, 1.039], [2.078, 1.348, 1.039], [8.311, 10.455, 3.117], [8.311, 4.554, 3.117], [4.156, 10.455, 3.117], [4.156, 4.554, 3.117], [6.233, 8.852, 3.117], [6.233, 2.951, 3.117], [2.078, 8.852, 3.117], [2.078, 2.951, 3.117], [8.311, 0.0, 5.194], [6.233, 7.249, 5.194], [8.311, 5.901, 5.194], [6.233, 1.348, 5.194], [4.156, 0.0, 5.194], [2.078, 7.249, 5.194], [4.156, 5.901, 5.194], [2.078, 1.348, 5.194], [-0.003, 10.464, 7.275], [-0.003, 4.562, 7.275], [4.151, 10.467, 7.281], [4.151, 4.564, 7.277], [2.075, 2.951, 7.264], [6.229, 2.952, 7.264], [6.228, 8.852, 7.266], [2.075, 8.851, 7.268], [8.303, 11.766, 9.404], [4.146, 11.771, 9.414], [4.147, 5.868, 9.408], [-0.004, 5.865, 9.404], [6.225, 1.328, 9.361], [2.068, 1.329, 9.362], [6.228, 7.224, 9.359], [2.07, 7.231, 9.368], [6.234, 9.241, 10.981], [2.064, 9.24, 11.007], [6.227, 3.349, 10.984], [2.06, 3.348, 10.989], [8.299, 10.647, 11.597], [4.145, 4.739, 11.597], [4.151, 10.627, 11.598], [8.299, 4.751, 11.599], [7.799, 7.933, 14.87], [2.53, 8.853, 14.803], [6.319, 1.43, 14.929], [0.99, 2.472, 14.857], [7.066, 4.626, 14.974], [4.117, 3.544, 14.994], [3.355, 0.301, 14.84], [4.745, 6.739, 14.847], [5.614, 10.007, 14.858], [1.825, 5.617, 14.857], [8.601, 11.089, 15.006], [3.644, 10.22, 15.512], [5.239, 4.923, 15.694], [8.277, 6.058, 15.96], [0.68, 9.179, 15.72], [7.477, 2.787, 15.648], [2.148, 3.769, 15.629], [4.397, 1.592, 15.774], [6.761, 11.341, 15.622], [2.843, 6.944, 15.721], [5.938, 8.055, 15.554], [1.524, 0.649, 15.973], [4.554, 8.9, 17.075], [6.038, 3.49, 17.223], [6.496, 6.708, 17.046], [0.732, 4.262, 17.101], [3.728, 5.588, 17.211], [1.455, 7.748, 17.154], [2.286, 10.646, 17.031], [7.499, 9.902, 17.174], [2.942, 2.364, 17.135], [5.276, 0.186, 17.175], [8.137, 1.332, 17.178], [4.918, 7.122, 18.427], [1.745, 5.87, 18.231], [7.324, 5.014, 18.286], [5.654, 10.188, 18.36], [2.773, 9.151, 18.479], [7.904, 7.925, 18.266], [6.508, 1.696, 18.523], [3.285, 0.45, 18.23], [0.585, 11.34, 18.302], [4.265, 3.719, 18.52], [1.21, 2.586, 18.38], [5.454, 5.236, 19.486], [2.404, 4.234, 19.587], [7.785, 3.231, 19.59], [6.321, 8.622, 19.617], [3.052, 7.194, 19.553], [8.536, 6.349, 19.708], [7.017, 11.528, 19.514], [4.058, 10.72, 19.624], [0.826, 9.429, 19.49], [4.606, 1.745, 19.535], [1.693, 0.934, 19.718], [4.368, 8.745, 20.657], [1.467, 7.842, 20.894], [6.553, 6.704, 20.618], [5.407, 0.245, 20.962], [2.182, 10.858, 20.682], [7.565, 9.921, 20.964], [5.823, 3.402, 20.717], [2.96, 2.413, 20.734], [8.069, 1.259, 20.727], [3.749, 5.548, 20.91], [0.664, 4.472, 20.983], [4.949, 7.154, 22.06], [1.857, 5.981, 22.032], [7.066, 4.894, 21.871], [5.596, 10.15, 21.979], [2.82, 9.365, 22.116], [7.891, 7.91, 22.016], [6.534, 1.804, 22.167], [3.426, 0.539, 21.949], [0.601, 11.434, 22.079], [4.171, 3.604, 22.102], [1.181, 2.568, 22.03], [4.06, 10.795, 23.416], [0.854, 9.438, 23.116], [6.283, 8.596, 23.22], [4.693, 1.84, 23.38], [1.863, 0.997, 23.414], [7.033, 11.625, 23.168], [5.348, 5.228, 23.119], [2.39, 4.163, 23.173], [7.828, 3.298, 23.241], [3.067, 7.411, 23.157], [8.336, 6.094, 23.288]]}}, {"contact_face": "(110)", "contact_strains_percent": [-5.1, -5.5], "area_angstrom2": 49.0, "formula": "Al16As26In12N32Ta26", "electron_barrier_eV": 0.78, "hole_barrier_eV": 0.58, "interface_energy_J_per_m2": 0.12, "rough_electron_barriers_at_the_semiconductors_upper_and_lower_faces_from_the_field_in_its_middle_eV": [0.84, 0.72], "k_mesh": [4, 4, 1], "largest_force_eV_per_angstrom": 0.119, "relaxation_settled": true, "thickest_mixed_layer_angstrom": 0.1, "contact_atoms": 58, "contact_atoms_over_3.6_angstrom_from_the_semiconductors": 33, "structure_from_the_learned_potential": {"lattice_angstrom": [[4.156, 5.901, 0.0], [-4.156, 5.901, 0.0], [2.06, -1.534, 40.1]], "species": ["N", "N", "Ta", "Ta", "N", "N", "Ta", "Ta", "Ta", "N", "N", "Al", "N", "N", "Al", "Al", "As", "As", "As", "As", "In", "In", "Al", "Al", "As", "As", "As", "As", "In", "In", "Al", "As", "Al", "As", "As", "As", "In", "In", "Al", "As", "Al", "As", "As", "As", "In", "In", "Al", "As", "Al", "As", "As", "As", "In", "In", "Al", "Al", "As", "As", "In", "In", "As", "As", "As", "As", "Al", "Al", "N", "N", "Al", "N", "N", "Ta", "Ta", "Ta", "N", "N", "Ta", "N", "Ta", "N", "Ta", "Ta", "Ta", "Ta", "N", "N", "N", "N", "Ta", "Ta", "Ta", "Ta", "N", "N", "N", "N", "Ta", "Ta", "Ta", "Ta", "N", "N", "N", "N", "Ta", "Ta", "Ta", "Ta", "N", "N", "N", "N"], "cartesian_positions_angstrom": [[2.083, 3.882, -15.008], [-2.072, 3.819, -14.997], [-0.016, 0.978, -14.956], [0.026, 6.88, -14.958], [2.082, 6.938, -14.819], [-2.073, 6.811, -14.775], [-0.022, 4.092, -14.636], [0.037, 9.996, -14.647], [-2.07, 8.29, -13.526], [0.065, 8.374, -13.486], [-0.055, 2.468, -13.483], [2.08, 8.226, -13.39], [0.014, 5.413, -13.306], [-0.004, 11.312, -13.31], [-0.008, 11.849, -11.511], [0.03, 5.948, -11.506], [2.088, 7.229, -11.222], [-2.067, 7.206, -11.209], [0.002, 10.46, -9.409], [0.005, 4.558, -9.406], [2.08, 8.907, -9.255], [-2.075, 8.91, -9.228], [0.005, 5.887, -7.303], [-0.001, 11.788, -7.304], [2.08, 7.234, -7.246], [-2.075, 7.224, -7.239], [0.0, 10.455, -5.194], [0.0, 4.554, -5.194], [2.078, 2.951, -5.194], [2.078, 8.852, -5.194], [4.156, 5.901, -3.117], [-2.078, 7.249, -3.117], [0.0, 5.901, -3.117], [2.078, 7.249, -3.117], [0.0, 10.455, -1.039], [0.0, 4.554, -1.039], [2.078, 2.951, -1.039], [2.078, 8.852, -1.039], [4.156, 5.901, 1.039], [-2.078, 7.249, 1.039], [0.0, 5.901, 1.039], [2.078, 7.249, 1.039], [0.0, 10.455, 3.117], [0.0, 4.554, 3.117], [2.078, 2.951, 3.117], [2.078, 8.852, 3.117], [4.156, 5.901, 5.194], [-2.078, 7.249, 5.194], [0.0, 5.901, 5.194], [2.078, 7.249, 5.194], [-0.002, 10.47, 7.289], [-0.001, 4.568, 7.289], [-2.081, 8.867, 7.253], [2.075, 8.866, 7.259], [0.002, 5.912, 9.387], [-0.009, 11.813, 9.388], [-2.082, 7.246, 9.309], [2.074, 7.261, 9.326], [-2.086, 8.932, 11.299], [2.07, 8.925, 11.346], [-0.01, 10.482, 11.485], [-0.003, 4.581, 11.484], [-2.081, 7.228, 13.283], [2.076, 7.265, 13.33], [0.019, 5.969, 13.584], [-0.026, 11.868, 13.588], [-0.001, 5.423, 15.381], [-0.017, 11.32, 15.385], [2.065, 8.288, 15.502], [-0.062, 2.495, 15.571], [0.046, 8.399, 15.573], [-2.085, 8.311, 15.606], [-0.034, 4.131, 16.758], [0.014, 10.029, 16.771], [-2.086, 6.858, 16.888], [2.07, 6.966, 16.929], [0.016, 6.874, 17.007], [-2.086, 3.83, 17.074], [-0.034, 0.968, 16.999], [2.064, 3.874, 17.076], [2.07, 8.249, 18.718], [-2.088, 5.466, 18.458], [-2.087, 8.23, 18.694], [2.07, 5.437, 18.468], [-0.01, 5.316, 18.723], [-0.006, 8.402, 18.542], [-0.008, 11.229, 18.737], [-0.01, 2.491, 18.552], [-0.004, 9.63, 20.286], [-0.012, 1.034, 20.254], [-0.01, 3.737, 20.285], [-0.008, 6.927, 20.223], [-2.086, 6.685, 20.356], [2.069, 3.959, 20.175], [2.066, 6.657, 20.353], [-2.085, 3.996, 20.181], [2.072, 5.239, 22.046], [2.068, 8.308, 21.772], [-2.092, 5.242, 22.043], [-2.089, 8.314, 21.796], [-0.012, 2.407, 22.059], [-0.01, 5.312, 21.782], [-0.012, 8.253, 22.058], [-0.01, 11.2, 21.752], [-0.008, 6.676, 23.555], [-0.01, 9.845, 23.641], [-0.01, 0.779, 23.506], [-0.012, 3.948, 23.683], [-2.087, 3.709, 23.583], [-2.088, 6.882, 23.478], [2.064, 3.705, 23.595], [2.067, 6.882, 23.473]]}, "structure_relaxed_in_r2scan": {"lattice_angstrom": [[4.156, 5.901, 0.0], [-4.156, 5.901, 0.0], [2.067, -1.475, 40.172]], "species": ["N", "N", "Ta", "Ta", "N", "N", "Ta", "Ta", "Ta", "N", "N", "Al", "N", "N", "Al", "Al", "As", "As", "As", "As", "In", "In", "Al", "Al", "As", "As", "As", "As", "In", "In", "Al", "As", "Al", "As", "As", "As", "In", "In", "Al", "As", "Al", "As", "As", "As", "In", "In", "Al", "As", "Al", "As", "As", "As", "In", "In", "Al", "Al", "As", "As", "In", "In", "As", "As", "As", "As", "Al", "Al", "N", "N", "Al", "N", "N", "Ta", "Ta", "Ta", "N", "N", "Ta", "N", "Ta", "N", "Ta", "Ta", "Ta", "Ta", "N", "N", "N", "N", "Ta", "Ta", "Ta", "Ta", "N", "N", "N", "N", "Ta", "Ta", "Ta", "Ta", "N", "N", "N", "N", "Ta", "Ta", "Ta", "Ta", "N", "N", "N", "N"], "cartesian_positions_angstrom": [[2.082, 3.81, -14.953], [-2.074, 3.752, -14.919], [-0.013, 0.956, -14.972], [0.02, 6.857, -14.977], [2.082, 6.916, -14.833], [-2.074, 6.729, -14.736], [-0.014, 4.09, -14.614], [0.021, 9.994, -14.615], [-2.073, 8.201, -13.491], [0.046, 8.334, -13.503], [-0.038, 2.432, -13.498], [2.08, 8.237, -13.433], [0.037, 5.398, -13.3], [-0.03, 11.301, -13.298], [-0.028, 11.854, -11.521], [0.035, 5.951, -11.522], [2.08, 7.26, -11.246], [-2.074, 7.159, -11.165], [-0.011, 10.469, -9.409], [0.016, 4.567, -9.41], [2.08, 8.921, -9.259], [-2.075, 8.899, -9.217], [0.01, 5.889, -7.298], [-0.007, 11.792, -7.297], [2.079, 7.25, -7.258], [-2.076, 7.222, -7.234], [0.0, 10.455, -5.194], [0.0, 4.554, -5.194], [2.078, 2.951, -5.194], [2.078, 8.852, -5.194], [4.156, 5.901, -3.117], [-2.078, 7.249, -3.117], [0.0, 5.901, -3.117], [2.078, 7.249, -3.117], [0.0, 10.455, -1.039], [0.0, 4.554, -1.039], [2.078, 2.951, -1.039], [2.078, 8.852, -1.039], [4.156, 5.901, 1.039], [-2.078, 7.249, 1.039], [0.0, 5.901, 1.039], [2.078, 7.249, 1.039], [0.0, 10.455, 3.117], [0.0, 4.554, 3.117], [2.078, 2.951, 3.117], [2.078, 8.852, 3.117], [4.156, 5.901, 5.194], [-2.078, 7.249, 5.194], [0.0, 5.901, 5.194], [2.078, 7.249, 5.194], [-0.004, 10.473, 7.287], [0.0, 4.571, 7.287], [-2.079, 8.867, 7.248], [2.076, 8.868, 7.253], [0.005, 5.919, 9.383], [-0.011, 11.82, 9.383], [-2.081, 7.252, 9.304], [2.075, 7.277, 9.326], [-2.081, 8.922, 11.297], [2.073, 8.947, 11.332], [-0.017, 10.497, 11.486], [0.008, 4.593, 11.484], [-2.082, 7.214, 13.268], [2.071, 7.297, 13.326], [0.019, 5.984, 13.591], [-0.031, 11.89, 13.591], [0.016, 5.416, 15.365], [-0.031, 11.319, 15.365], [2.072, 8.318, 15.498], [-0.059, 2.48, 15.586], [0.043, 8.382, 15.585], [-2.088, 8.294, 15.592], [-0.022, 4.141, 16.757], [0.012, 10.042, 16.746], [-2.081, 6.844, 16.873], [2.069, 6.957, 16.875], [0.041, 6.842, 16.971], [-2.085, 3.801, 17.027], [-0.051, 0.951, 16.979], [2.073, 3.843, 17.073], [2.075, 8.19, 18.678], [-2.089, 5.46, 18.44], [-2.094, 8.193, 18.654], [2.073, 5.448, 18.463], [-0.014, 5.294, 18.716], [-0.008, 8.37, 18.525], [-0.002, 11.206, 18.721], [-0.012, 2.475, 18.541], [-0.015, 9.586, 20.327], [-0.007, 1.039, 20.299], [-0.002, 3.708, 20.346], [-0.008, 6.916, 20.28], [-2.085, 6.672, 20.362], [2.069, 3.907, 20.2], [2.071, 6.656, 20.368], [-2.085, 3.928, 20.185], [2.074, 5.216, 22.068], [2.066, 8.279, 21.862], [-2.09, 5.217, 22.056], [-2.081, 8.282, 21.874], [-0.007, 2.42, 22.138], [-0.009, 5.294, 21.907], [-0.007, 8.253, 22.116], [-0.009, 11.183, 21.819], [-0.007, 6.661, 23.678], [-0.005, 9.83, 23.755], [-0.009, 0.753, 23.561], [-0.009, 3.932, 23.827], [-2.079, 3.713, 23.655], [-2.087, 6.858, 23.597], [2.064, 3.705, 23.664], [2.072, 6.868, 23.593]]}}], "notes_on_the_results": {"notes": ["at this strain the contact's ideal crystal is unstable, and distorts in the cell as it does in the bulk; the interface energy is rough, since a thin film needn't distort just as that bulk does, and each 0.03 eV an atom between them is worth about 0.3 J/m², or 43% of the interface energy", "the search could add or remove atoms at the chemical potentials given, as if from a reservoir, and the interface energy includes what that gained; had the two crystals been their only source, with pure elements left over or the alloy's proportions shifted, the same cells would give 1.46 J/m², or less if those elements reacted in turn"]}, "run_times": ["structure search with the learned potential PET-MAD, 5 runs (112 to 231 atoms): 411 to 787 s each on 16 vCPUs (AMD EPYC, Intel Xeon).", "r²SCAN relaxation in our DFT code, 2 runs (225 to 231 atoms): 741 to 1,218 s each on 60 vCPUs (AMD EPYC).", "r²SCAN single point in our DFT code (231 atoms): 318 s on 60 vCPUs (AMD EPYC).", "r²SCAN relaxation in our DFT code, 2 runs (112 to 171 atoms): 114 to 976 s each on 16 vCPUs (AMD EPYC).", "r²SCAN single point in our DFT code, 2 runs (112 to 171 atoms): 99 to 130 s each on 16 vCPUs (AMD EPYC).", "r²SCAN single point in our DFT code (225 atoms): 167 s on 60 vCPUs (AMD EPYC).", "r²SCAN single points of the bulk references in our DFT code (2 atoms): 4 s on 16 vCPUs (AMD EPYC).", "relaxation of the strained bulk contact with the learned potential PET-MAD, 4 runs (2 atoms): 10 to 12 s each on 4 vCPUs (Intel Xeon).", "relaxations of a shaken bulk supercell with the learned potential PET-MAD, 4 runs (48 to 96 atoms): 50 to 110 s each on 16 vCPUs (AMD EPYC).", "r²SCAN relaxation of a bulk supercell of the contact in our DFT code, 4 runs (48 to 96 atoms): 189 to 1,174 s each on 16 vCPUs (Intel Xeon).", "r²SCAN single point of a bulk supercell of the contact in our DFT code, 8 runs (48 to 96 atoms): 28 to 765 s each on 16 vCPUs (AMD EPYC, Intel Xeon)."]}